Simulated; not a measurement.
{"formula": "BaRuSbO6", "space_group": "P312", "property": "refractive index and optical absorption", "method": {"name": "r²SCAN by independent particles, moved to HSE06's gap, without excitons, local fields, phonons or spin–orbit coupling", "program": "dft", "known_error": "We have no test on magnets, and in our tests on 54 other crystals with direct gaps over 1.2 eV, it missed the refractive index measured below the gap by 3% on average."}, "notes": ["Spin–orbit coupling, which is left out, may change the gap and this spectrum.", "The onsets share the error of HSE06's gap. In our one test on a magnet of a 4d or 5d metal HSE06's gap was about 2 eV wider than the measured one, and in 44 magnetic insulators of 3d metals it missed by 0.7 eV on average.", "The remaining notes are on the crystal's structure and ground state.", "The magnetic orders were compared without spin–orbit coupling, which is strong on Ru, and can change which is lowest.", "r²SCAN can choose the wrong magnetic order, or give one to a crystal that really has none."], "caution": "Some of these results are doubtful; see the notes after them.", "values": {"refractive_index_at_long_wavelengths": 2.08, "electronic_permittivity": 4.31, "refractive_index_at_589_nm": 2.19, "refractive_index_at_589_nm_by_polarisation": {"across c": 2.25, "along c": 2.06}, "birefringence_at_long_wavelengths": 0.159, "birefringence_at_589_nm": 0.231, "abbe_number": null, "onset_of_direct_absorption_at_1_per_μm_eV": 2.62, "onset_above_band_gap_eV": 0.13, "onset_of_direct_absorption_at_10_per_μm_eV": 3.03, "direct_absorption_at_589_nm_per_μm": 0, "efficiency_of_an_ideal_solar_cell_0.5_μm_thick_by_direct_absorption_percent": 9.6}, "structure": {"cell": {"a": 5.273, "c": 5.782}, "sites": [["Ba", "1a", 0, 0, 0], ["Ru", "1d", "1/3", "2/3", 0.5], ["Sb", "1f", "2/3", "1/3", 0.5], ["O", "6l", 0.0054, 0.3849, 0.6901]], "relaxed_in": "r²SCAN", "starting_structure": "a calculated one from the Alexandria database"}, "ground_state": {"method": "r²SCAN", "program": "dft", "energy_above_hull_meV_per_atom": 26, "magnetic_order": "antiferromagnetic"}, "notes_on_the_results": {"notes": ["Every transition is moved up by 1.34 eV, which makes the least direct gap 2.57 eV, as in HSE06. The band gap in HSE06 is 2.49 eV, and without phonons nothing is absorbed between the two.", "The transition across r²SCAN's least direct gap is weak: its Kane energy 2|p|²/m is 0.04 eV, as a mean over polarisations (0.05 across c and 0.02 along c). No transition at that point up to 3.0 eV higher has a mean Kane energy of 1 eV.", "Some polarisation reaches 1 per μm at 2.58 eV, and at 3.03 eV all of them do, a spread of 0.45 eV. By axis, it is first reached at 2.60 eV across c and 3.02 eV along c.", "Up to 10 eV, the mean ε₂, smoothed by 0.1 eV, has peaks of 1.7 at 3.3 eV, 3.9 at 4.5 eV and 5.1 at 7.5 eV.", "The mean index rises by 0.1565 from 656 to 486 nm, for an Abbe number of 7.6, which doesn't count, since the crystal absorbs at or near those wavelengths.", "Sunlight (AM1.5G) offers 6.3 mA/cm² above the band gap of 2.49 eV, of which a film 500 nm thick on a mirror, with no reflection at its front, absorbs 4.8 by direct transitions. With only the radiative loss of a perfect absorber with that gap, a film's efficiency would be 9.6%. That is as uncertain as the absorption near the edge.", "The shift exceeds the gap that it corrects, so the strength of the absorption near the edge is uncertain. Where that absorption is strong, the index is uncertain too, even at long wavelengths. In a magnet one shift for all transitions is crude, and those within an ion's own shell, which colour many such crystals, are missing. Its magnetic order, with its orbitals, has less symmetry than the given structure, and so adds to any difference between polarisations. Domains, or warmth, would average that part out. If p, d or f levels of Sb form a band edge, spin–orbit coupling mixes them, which can brighten a weak or forbidden transition, though not one that parity forbids, and can shrink the spread between polarisations.", "The order of its spins splits polarisations that the given structure makes alike, so the spread of the onsets is unsure, and the birefringence may owe something to that order.", "The remaining notes are on the crystal's structure and ground state.", "A non-collinear magnetic order, of which none was calculated, is likely to be lower.", "Without a U, the gap in r²SCAN of a compound with moments on an open d shell can be several times too narrow."]}, "run_times": {"this_property": ["HSE06 single point with band energies (18 atoms, 24 k-points, bands at 4 k-points, spin-polarised): 51 s on 16 vCPUs (AMD EPYC).", "r²SCAN single point with independent-particle optics, 2 runs (18 atoms, 162 k-points, spin-polarised): 54 s (1 k-point for the optics, 44 empty bands) and 21 min (78 empty bands, k·p interpolation between the k-points) on 16 vCPUs (AMD EPYC).", "Together these used 6.1 vCPU-hours."]}}